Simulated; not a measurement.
{"formula": "Ca2Ir2Zn3Al", "space_group": "Cm", "property": "electric field gradients and quadrupole couplings", "method": {"name": "r²SCAN", "program": "dft", "known_error": "These runs use's own PAW data, which differ from the ground state's."}, "notes": ["The gradients are for atoms at rest. Vzz is the tensor's principal value of largest size. A coupling is the size of eQVzz/h, for the isotope's tabulated quadrupole moment Q (Stone, IAEA, INDC(NDS)-0833, 2021). A site's number counts its element's sites in the structure's order.", "Spin–orbit coupling is left out, which can move the gradients at and beside Ir. In our tests it moved some heavy elements' by next to nothing, and Bi's in Bi₂Se₃ by over half."], "caution": "Some of these results are doubtful; see the notes after them.", "structure": {"cell": {"a": 10.495, "b": 4.102, "c": 7.185, "beta": 90.43}, "sites": [["Ca", "2a", 0, 0, 0], ["Ca", "2a", 0.1184, 0, 0.5045], ["Ir", "2a", 0.2766, 0, 0.0088], ["Ir", "2a", 0.8341, 0, 0.5068], ["Zn", "2a", 0.398, 0, 0.6961], ["Zn", "2a", 0.4016, 0, 0.3171], ["Zn", "2a", 0.7133, 0, 0.8112], ["Al", "2a", 0.7324, 0, 0.1946]], "relaxed_in": "r²SCAN", "starting_structure": "a calculated one from the Open Quantum Materials Database"}, "values": {"sites": {"Ca1": {"Vzz_1e21_V_per_m2": -3.84, "asymmetry": 0.82, "isotope": "43Ca", "quadrupole_coupling_size_MHz": 3.79, "highest_NQR_line_MHz": 0.754}, "Ca2": {"Vzz_1e21_V_per_m2": 3.75, "asymmetry": 0.79, "isotope": "43Ca", "quadrupole_coupling_size_MHz": 3.7, "highest_NQR_line_MHz": 0.74}, "Ir1": {"Vzz_1e21_V_per_m2": 2.18, "asymmetry": 0.78, "Vzz_axis": "at 66° to its shortest bond (to Al)", "isotope": "191Ir", "quadrupole_coupling_size_MHz": 42.9, "highest_NQR_line_MHz": 23.6}, "Ir2": {"Vzz_1e21_V_per_m2": 3.45, "asymmetry": 0.82, "Vzz_axis": "along b", "isotope": "191Ir", "quadrupole_coupling_size_MHz": 68.0, "highest_NQR_line_MHz": 37.6}, "Zn1": {"Vzz_1e21_V_per_m2": 4.61, "asymmetry": 0.17, "isotope": "67Zn", "quadrupole_coupling_size_MHz": 13.6, "highest_NQR_line_MHz": 4.06}, "Zn2": {"Vzz_1e21_V_per_m2": 5.27, "asymmetry": 0.22, "isotope": "67Zn", "quadrupole_coupling_size_MHz": 15.6, "highest_NQR_line_MHz": 4.62}, "Zn3": {"Vzz_1e21_V_per_m2": 5.17, "asymmetry": 0.62, "isotope": "67Zn", "quadrupole_coupling_size_MHz": 15.3, "highest_NQR_line_MHz": 4.3}, "Al": {"Vzz_1e21_V_per_m2": 3.31, "asymmetry": 0.36, "isotope": "27Al", "quadrupole_coupling_size_MHz": 11.7, "highest_NQR_line_MHz": 3.43}}}, "ground_state": {"method": "r²SCAN", "program": "dft", "energy_above_hull_meV_per_atom": 100, "magnetic_order": "none"}, "notes_on_the_results": {"notes": ["At Ir2, a coarser mesh of k-points changes the gradient by 7%.", "By Löwdin's projections in the DFT code, Ir1's d orbitals hold 8.49 electrons, and dxy + dx²−y² − (dxz + dyz)/2 − dz² is −0.03, with z along the axis of Vzz; Ir2's d orbitals hold 8.56 electrons, and dxy + dx²−y² − (dxz + dyz)/2 − dz² is −0.03, with z along the axis of Vzz. These counts move charge from anions to cations, so they compare only between sites with like neighbours, and to about 0.03 electron. A positive imbalance makes Vzz more positive, but uneven p orbitals, which aren't counted, often outweigh it.", "The gradient at Ir1 and Ir2 is less sure than the known error says.", "At Ca1, Ca2, Zn1, Zn2, Zn3 and Al, a coarser mesh of k-points may change the gradient by up to a quarter, or by 0.04 × 10²¹ V/m² where it is small.", "Where the asymmetry is near 1, Vzz's sign and axis say little."]}, "run_times": {"this_property": ["r²SCAN single point with electric field gradients (8 atoms, 2,560 k-points): 2.0 min on 16 vCPUs (Intel Xeon).", "r²SCAN single point with electric field gradients on a coarser k-mesh as a check (8 atoms, 1,296 k-points): 2.4 min on 4 vCPUs (Intel Xeon).", "r²SCAN single point (8 atoms, 576 k-points): 15 s on 16 vCPUs (AMD EPYC).", "Together these used 46 vCPU-minutes."]}}